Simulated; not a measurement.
{"formula": "Cu2MnSnTe2Se2", "space_group": "C2", "property": "orbital make-up of the electronic states", "method": {"name": "r²SCAN+rVV10, with Löwdin's projections of the states", "program": "our DFT code", "known_error": "In our tests on 61 crystals, our DFT code and VASP agreed within 0.05 eV on a centre and 1 point on a share nine times in ten, but another choice of orbitals often changes a share by 10 to 60% of itself, and typically moves a centre by 0.1 eV, or by 0.3 for an early metal's d and 0.7 for a metal's p."}, "notes": ["Our DFT code projects the states on free atoms' orbitals, made orthogonal by Löwdin's method, and our own script averages over energy, so counts and shares are approximate.", "A shell's centre is the mean energy of the middle 80% of its filled states, over all its element's atoms, and its marks are the means around their 10% and 90% points. Its count includes its share of the bonds, so a formally empty shell has one too.", "Energies are from the valence-band top, and states are counted down to −12 eV, or −17 for Sn 5s, Sn 5p, Te 5s, Te 5p and Se 4p. A shell may have gaps between its marks, so its centre is a mean and needn't be a level. Weight in a distant band can pull a mark far out, and the centre too.", "The shares of the highest filled and the lowest empty state are means over any states that are degenerate with them. Those within 0.3 eV can differ, since a flatter band nearby can outweigh that state.", "The rest of the states lies in shells that aren't named, such as most elements' outer s, or in no orbital, as between the atoms. Most metals' empty p shells aren't projected on, so their neighbours' counts and shares take in part of that weight.", "These states are calculated without spin–orbit coupling, which would split Se 4p, Sn 5p and Te 5p.", "The remaining notes are on the crystal's structure and ground state.", "r²SCAN+rVV10 can choose the wrong magnetic order, or give one to a crystal that really has none."], "caution": "The crystal's structure or ground state is in some doubt; see the notes after the results.", "structure": {"cell": {"a": 13.155, "b": 5.941, "c": 5.935, "beta": 116.25}, "sites": [["Cu", "4c", 0.2499, 0, 0.2749], ["Mn", "2a", 0, 0.4722, 0], ["Sn", "2b", 0, 0.0193, 0.5], ["Te", "4c", 0.1394, 0.7454, 0.8947], ["Se", "4c", 0.136, 0.2555, 0.3815]], "relaxed_in": "r²SCAN+rVV10", "starting_structure": "a calculated one from the Open Quantum Materials Database"}, "values": {"filled_shells": {"Cu 3d": {"electrons_per_atom": 9.8, "centre_eV": -2.15, "lower_mark_eV": -3.6, "upper_mark_eV": -1.0}, "Mn 3d": {"electrons_per_atom": 5.3, "centre_eV": -3.5, "lower_mark_eV": -4.6, "upper_mark_eV": -1.8}, "Sn 5s": {"electrons_per_atom": 1.4, "centre_eV": -8.31, "lower_mark_eV": -13.2, "upper_mark_eV": -4.4}, "Sn 5p": {"electrons_per_atom": 2.1, "centre_eV": null, "lower_mark_eV": null, "upper_mark_eV": -1.6}, "Te 5s": {"electrons_per_atom": 1.8, "centre_eV": -11.73, "lower_mark_eV": -12.1, "upper_mark_eV": -7.8}, "Te 5p": {"electrons_per_atom": 4.6, "centre_eV": -3.19, "lower_mark_eV": -5.4, "upper_mark_eV": -0.8}, "Se 4p": {"electrons_per_atom": 4.8, "centre_eV": -3.79, "lower_mark_eV": -5.7, "upper_mark_eV": -1.1}}, "shares_within_0.3_eV_of_the_valence_band_top_percent": {"Cu 3d": 32, "Te 5p": 32, "Se 4p": 22, "Mn 3d": 8, "Sn 5p": 2, "the rest": 4}, "shares_within_0.3_eV_of_the_conduction_band_bottom_percent": {"Te 5p": 24, "Sn 5s": 20, "Se 4p": 20, "Mn 3d": 13, "Cu 3d": 6, "Te 5s": 3, "Sn 5p": 1, "the rest": 13}, "shares_of_the_highest_filled_state_percent": {"Te 5p": 35, "Cu 3d": 30, "Se 4p": 21, "Mn 3d": 9, "Sn 5p": 1, "the rest": 3}, "shares_of_the_lowest_empty_state_percent": {"Sn 5s": 21, "Te 5p": 18, "Se 4p": 16, "Mn 3d": 11, "Te 5s": 7, "Cu 3d": 3, "Sn 5p": 1, "the rest": 23}}, "ground_state": {"method": "r²SCAN+rVV10", "program": "our DFT code", "energy_above_hull_meV_per_atom": 54, "magnetic_order": "antiferromagnetic"}, "notes_on_the_results": {"notes": ["Part of Sn 5p lies far down, among the s bands, which pull its lower mark down to −12.7 eV, and can pull its centre too, which comes out at −5.08 eV, so neither is given as a value.", "The remaining notes are on the crystal's structure and ground state.", "The ground state's band edges weren't searched for again with spin–orbit coupling, so its gap with that may be too wide.", "Calculated moments can open a gap as narrow as this crystal's in one that is really a metal, as r²SCAN's do in TaSe₂, though a real gap may also be wider."]}, "run_times": {"this_property": ["Our DFT code, r²SCAN+rVV10 single point with density of states (16 atoms, 6×6×6 k-mesh, 11×11×11 k-mesh for the density of states, spin-polarised): 11 min on 16 vCPUs (AMD EPYC)."]}}